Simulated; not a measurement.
{"material": "BiTeCl on MoTe₂", "family": "stacked monolayers of unlike semiconductors", "design": {"first": "MoTe2", "second": "BiTeCl"}, "what": "The band offsets of one monolayer on another. The barrier for an electron is the second sheet's conduction edge less the first's, and for a hole the first's valence edge less the second's. Where a sheet's two faces are of different elements, the one named last faces the other sheet. A polar sheet's free structure may be given either way up. No sheet's stability was tested. Structures are Cartesian, in Å.", "method": "The programs are VASP 6.6.1 (our patched build r9) and our DFT code, both without spin polarisation. Each free sheet is relaxed in r²SCAN+rVV10 in VASP, within its structure type, after a rough relaxation in PBEsol. Its band edges against the vacuum are from HSE06 in VASP, plus a shift by spin–orbit coupling. Its r²SCAN edges, which are given for comparison, are also VASP's, without the coupling. For MoTe₂, the spin–orbit shift is from r²SCAN in VASP. For BiTeCl, the spin–orbit shift is the difference between HSE06's bands with and without the coupling, in our DFT code. That sheet's bands are then interpolated onto a finer k-mesh, with the help of r²SCAN's bands with the coupling, also from our DFT code. The rise in the vacuum level across BiTeCl is from HSE06 in VASP, plus what the coupling adds to it in our DFT code's HSE06. A slightly strained common cell gives the spacing, the binding and the dipole that joining makes, which is added to the offsets. The stack is relaxed in r²SCAN+rVV10 in VASP, with no dipole correction. Its binding and dipole are from single points in r²SCAN+rVV10 in our DFT code, with a dipole correction and without spin–orbit coupling. The common cell stands for a twisted or incommensurate stack, on which the spacing and binding depend. The sheets' mixing of states and screening of each other are left out, as are excitons, and an alloy is one ordered cell. The check against measurements used only VASP, with spin–orbit shifts from r²SCAN, so the steps in our DFT code are untested against measurement.", "check_against_measurements": {"summary": "No barrier for electrons was scored against a measurement in this family. Five between dichalcogenides of Mo, W or Pt were missed by 0.07 eV on average (Baranowski 2017, Li 2021, Catanzaro 2023, Zhao 2024, Zhang 2025). The one that was found for another sheet, from MoS₂ into BN, is converted from two measurements for holes that disagree (Xing 2020, Huberich 2026), and the calculation is 1.3 eV under their mean. The barrier for holes failed its check, mostly through doubtful measurements that it missed by up to 2.8 eV, as from WSe₂ into SnS₂ (Zribi 2019). It was 0.4 to 0.5 eV too small into BN from three dichalcogenides (Ulstrup 2019, Sushko 2020, Magorrian 2022), and 0.4 too large from MoSe₂ into PbI₂ (Xiao 2020). From WS₂ into GaS it is 0.97 eV, against 0.58 for stoichiometric GaS and 0.92 for a sulphur-poor film (Lu 2021). The least change below is a guess from those misses. No binding energy was checked.", "properties": {"barrier for electrons": {"bar": "unchecked", "least_change_taken_as_resolved": "0.6 eV"}}, "failed": {"barrier for holes": "an error in a change of 1.12 eV, against a bar of 0.35 and 1.07 for predicting no change, mostly through three doubtful measurements among nine"}}, "caution": "Some of these results are doubtful; see the notes after them.", "first": {"name": "MoTe2", "formula": "MoTe2", "structure_type": "trigonal prisms, like MoS₂", "edges_against_the_facing_vacuum_eV": {"r2SCAN": {"valence": -5.036, "conduction": -3.867}, "HSE06": {"valence": -5.216, "conduction": -3.713}, "HSE06_with_spin_orbit_shift": {"valence": -5.084, "conduction": -3.716}}, "edges_in_this_cell's_zone": ["K", "K"], "gap_eV": 1.367, "least_direct_gap_eV": 1.367, "vacuum_rise_from_far_to_facing_side_eV": 0.0, "before_relaxing": {"symbols": ["Te", "Mo", "Te"], "cell": [[3.5894, 0.0, 0.0], [-1.7947, 3.108512, 0.0], [0.0, 0.0, 17.58497]], "positions": [[0.0, 2.072341, 7.0], [0.0, 0.0, 8.792485], [0.0, 2.072341, 10.58497]]}, "relaxed": {"symbols": ["Te", "Mo", "Te"], "cell": [[3.542262, 0.0, 0.0], [-1.771131, 3.067689, 0.0], [0.0, 0.0, 17.591053]], "positions": [[-0.0, 2.045126, 7.0], [-0.0, 0.0, 8.795526], [-0.0, 2.045126, 10.591053]]}}, "second": {"name": "BiTeCl", "formula": "BiTeCl", "structure_type": "octahedra, like CdI₂", "edges_against_the_facing_vacuum_eV": {"r2SCAN": {"valence": -7.133, "conduction": -4.96}, "HSE06": {"valence": -7.416, "conduction": -4.944}, "HSE06_with_spin_orbit_shift": {"valence": -7.183, "conduction": -5.846}}, "edges_in_this_cell's_zone": ["Γ", "Γ"], "gap_eV": 1.337, "least_direct_gap_eV": 1.337, "vacuum_rise_from_far_to_facing_side_eV": 1.3, "before_relaxing": {"symbols": ["Cl", "Bi", "Te"], "cell": [[3.7752, 0.0, 0.0], [-1.8876, 3.269419, 0.0], [0.0, 0.0, 17.550974]], "positions": [[0.0, 2.179613, 7.0], [0.0, 0.0, 8.489593], [1.8876, 1.089806, 10.550974]]}, "relaxed": {"symbols": ["Cl", "Bi", "Te"], "cell": [[4.247868, 0.0, 0.0], [-2.123934, 3.678762, 0.0], [0.0, 0.0, 17.38931]], "positions": [[-0.0, 2.452508, 7.0], [-0.0, 0.0, 8.623537], [2.123934, 1.226254, 10.38931]]}}, "alignment": "type III, with the conduction edge of BiTeCl 0.70 eV below the valence edge of MoTe₂", "barriers_from_first_into_second_eV": {"electron": -2.066, "hole": 2.035}, "stack": {"principal_strains": [[0.0194, 0.0194], [-0.0184, -0.0184]], "spacing_A": 3.528, "rigid_binding_meV_per_A2": 11.79, "rise_of_second_sheet_by_the_dipole_eV": 0.064, "before_relaxing": {"symbols": ["Te", "Mo", "Te", "Te", "Mo", "Te", "Te", "Mo", "Te", "Te", "Mo", "Te", "Cl", "Bi", "Te", "Cl", "Bi", "Te", "Cl", "Bi", "Te"], "cell": [[7.222314, 0.0, 0.0], [-3.611157, 6.254707, 0.0], [0.0, 0.0, 24.409363]], "positions": [[0.0, 2.084902, 7.0], [0.0, 0.0, 8.795526], [0.0, 2.084902, 10.591053], [-1.805578, 5.212256, 7.0], [-1.805578, 3.127354, 8.795526], [-1.805578, 5.212256, 10.591053], [3.611157, 2.084902, 7.0], [3.611157, 0.0, 8.795526], [3.611157, 2.084902, 10.591053], [1.805579, 5.212256, 7.0], [1.805579, 3.127354, 8.795526], [1.805579, 5.212256, 10.591053], [2.717438, 0.17, 14.020053], [3.921157, 2.254902, 15.64359], [1.513719, 2.254902, 17.409363], [-0.893719, 2.254902, 14.020053], [0.31, 4.339805, 15.64359], [-2.097438, 4.339805, 17.409363], [2.717438, 4.339805, 14.020053], [0.31, 0.17, 15.64359], [5.124876, 0.17, 17.409363]]}, "relaxed": {"symbols": ["Te", "Mo", "Te", "Te", "Mo", "Te", "Te", "Mo", "Te", "Te", "Mo", "Te", "Cl", "Bi", "Te", "Cl", "Bi", "Te", "Cl", "Bi", "Te"], "cell": [[7.222314, 0.0, 0.0], [-3.611157, 6.254707, 0.0], [0.0, 0.0, 24.540128]], "positions": [[0.001674, 2.08503, 7.000018], [1.5e-05, -0.002605, 8.768986], [0.009859, 2.083134, 10.533716], [-1.805608, 5.210846, 7.000228], [-1.805361, 3.125059, 8.771469], [-1.809766, 5.205668, 10.545299], [3.611857, 2.084826, 7.000386], [3.606437, 0.00229, 8.772697], [3.613067, 2.086515, 10.551297], [1.803565, 5.213719, 7.0], [1.810561, 3.129976, 8.770218], [1.798605, 5.218857, 10.540807], [2.723788, 0.175265, 14.06391], [3.920657, 2.25502, 15.735008], [1.510763, 2.255042, 17.540128], [-0.909073, 2.258038, 14.079439], [0.309594, 4.341229, 15.743758], [-2.09643, 4.341403, 17.540066], [2.725802, 4.330623, 14.070071], [0.310784, 0.168929, 15.744535], [5.126158, 0.168598, 17.540101]]}}, "notes_on_the_results": {"warnings": ["Whatever its alignment is said to be, the junction has next to no gap, by HSE06's or r²SCAN's edges or at the k-points of the strained stack. Electrons can then cross between the sheets, which the stack's coarse k-mesh counts badly, so the dipole, the barriers and the type of alignment are unreliable."]}, "run_times": ["HSE06 bands of a free sheet in our DFT code, on 12×12 k-points (3 atoms): 20 s on 16 vCPUs (Intel Xeon).", "HSE06 bands of a free sheet with spin–orbit coupling in our DFT code, on 12×12 k-points (3 atoms): 348 s on 16 vCPUs (Intel Xeon).", "r²SCAN bands of a free sheet with spin–orbit coupling in our DFT code, on 24×24 k-points (3 atoms): 67 s on 16 vCPUs (AMD EPYC).", "single point in r²SCAN+rVV10, in our DFT code, 3 runs (9 to 21 atoms): 9 to 13 s each on 8 vCPUs (AMD EPYC)."]}